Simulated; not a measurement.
{"material": "Pm-3m ErMg(110) on P6₃/mmc C(0001)", "family": "joints between two conductors", "design": {"substrate": "C P6_3/mmc", "film": "ErMg", "fit": 1}, "method": "One abrupt interface between two stoichiometric slabs in vacuum, at 0 K, with the film strained to the substrate. Indices are on the axes of each space group's standard setting. Each crystal was relaxed beforehand in r²SCAN+rVV10 in VASP. The learned potential PET-MAD ranked its faces and endings, and with D3 chose the arrangement, and but for magnetic metals and some other magnets set the film's thinning and inner displacements and each slab's far face, which DFT holds as they are. r²SCAN+rVV10 in our DFT code (PAW, 480 eV, dipole correction) relaxed up to 6 Å on each side of the interface, and the same atoms of each slab alone, for up to three pairs of endings. The values are those of the pair with the highest work of separation less the cost of its two cuts, which is the potential's less what the bare slabs gain in DFT.", "check_against_measurements": {"summary": "The works were compared with published values for 30 pairs. The 6 pairs of solid elements, whose values rest on estimated surface energies, were 0.27 J/m² off (root mean square), but the 24 of a metal on a carbide, nitride or boride, mostly measured as liquid drops and then raised by 28% (the median by which the solid metals' calculated surface energies exceed their liquids' measured surface tensions), were 1.3 J/m² too high on average, and their differences hardly beat predicting none (1.15 against 1.26 J/m²). The work functions of 41 faces, nearly all of elements, were 0.31 eV off, and 0.11 eV too low on average. Works between other compounds, and the distance, are unchecked. About a fifth of the library was added after this comparison: most of its magnets, ordered alloys and semimetals, every crystal of over 24 atoms, and those with Pr, Nd or a noble gas.", "properties": {"work of separation": {"bar": "missed, with an error in a change of 1.18 J/m², against a bar of 0.45 and 1.44 for predicting no change", "least_change_taken_as_resolved": "1.45 J/m²"}, "contact potential": {"bar": "missed, with an error in a change of 0.41 eV, against a bar of 0.30 and 0.82 for predicting no change", "least_change_taken_as_resolved": "0.45 eV"}}}, "known_limit": "Where our DFT code holds a lanthanide's 4f shell in the core, it uses pslibrary's PAW files with an added f projector. That projector was set by agreement with VASP, so a repeat in VASP isn't wholly independent.", "warnings": ["The 4f electrons of Er are held in the core, as for a trivalent atom, by pslibrary's PAW files with an added f projector that was set by agreement with VASP.", "Nothing tests how far the two crystals would react in time, or whether this interface could be grown. Other faces, endings or oxygen contents can give very different values."], "caution": "Some of these results are doubtful; see the notes after them.", "substrate": {"formula": "C", "space_group": "P6_3/mmc", "lattice_lengths_A": [2.456, 2.456, 6.64], "face": "(0001)", "cells_in_the_ending": 1, "outer_planes_before_relaxing": "C₂, C₂ at 3.3 Å", "bare_work_function_eV": 4.3}, "film": {"formula": "ErMg", "space_group": "Pm-3m", "lattice_lengths_A": [3.749, 3.749, 3.749], "face": "(110)", "cells_in_the_ending": 1, "outer_planes_before_relaxing": "ErMg, ErMg at 2.7 Å", "on_the_relaxed_bare_face": "each element's outermost atom lies at a depth of 0.0 Å for Mg and 0.4 Å for Er", "note": "The lattice lengths are the unstrained crystal's, and the bare levels the strained film's.", "bare_work_function_eV": 3.83}, "fit": "4 cells of ErMg(110) on 15 of C(0001), with [001] along [11-20], in 78.4 Å² and 160 atoms; the film is strained by +0.3% and −1.7% in the plane and +0.8% along its normal", "values": {"work_of_separation_J_per_m2": 0.98, "shortest_distance_across_A": 2.48, "contact_potential_eV": -0.48}, "standard_errors": {"contact_potential_eV": 0.18}, "definitions": {"work_of_separation_J_per_m2": "The energy to part the interface into two relaxed slabs, with the film still strained.", "shortest_distance_across_A": "The shortest distance between an atom of the substrate and one of the film.", "contact_potential_eV": "The film's work function less the substrate's, on the bare faces that join.", "standard_errors": "Rough allowances for tied endings, a field in a slab, charge in r²SCAN's bands or a semimetal's gap on the k-mesh. They aren't statistical, and leave out the method's own error."}, "search": ["the learned potential PET-MAD, with D3's dispersion, relaxed 32 placings, and has a work of separation of 0.61 J/m² for this one", "C ends, before relaxing and in one cell of its face, in C₂, C₂ at 3.3 Å", "ErMg ends, before relaxing and in one cell of its face, in ErMg, ErMg at 2.7 Å", "the potential has no spin, and was given Y in place of Er"], "other_endings": [], "bonding": "shortest distance across 2.48 Å (Er–C, the film's atom first); contacts within 1.17 times their covalent radii and 0.7 Å of both atoms' shortest: Er–C 30.6 per nm² at 2.48–2.88 Å, Mg–C 2.6 per nm² at 2.53–2.54 Å", "structure": {"cell_A": [[-7.368, 0.0, 0.0], [3.684, -10.635, 0.0], [0.0, 0.0, 38.4]], "symbols": "C C C C C C C C C C C C C C C C C C C C C C C C C C C C C C C C C C C C C C C C C C C C C C C C C C C C C C C C C C C C C C C C C C C C C C C C C C C C C C C C C C C C C C C C C C C C C C C C C C C C C C C C C C C C C C C C C C C C C C C C Er Mg Er Mg Er Mg Er Mg Er Mg Er Mg Er Mg Er Mg Er Mg Er Mg Er Mg Er Mg Er Mg Er Mg Er Mg Er Mg Er Mg Er Mg Er Mg Er Mg", "substrate_atoms": 120, "positions_from_the_learned_potential_A": [[-2.48, -8.51, 7.32], [-2.48, -7.09, 7.32], [-2.46, -8.51, 10.82], [-1.23, -7.8, 10.82], [-2.43, -8.52, 14.32], [-2.43, -7.1, 14.32], [-2.42, -8.54, 17.87], [-1.19, -7.83, 17.86], [-3.7, -6.39, 7.32], [-3.7, -4.97, 7.32], [-3.69, -6.38, 10.82], [-2.46, -5.67, 10.82], [-3.66, -6.39, 14.32], [-3.66, -4.97, 14.31], [-3.65, -6.4, 17.87], [-2.42, -5.7, 17.87], [-4.93, -4.26, 7.32], [-4.93, -2.84, 7.32], [-4.92, -4.26, 10.82], [-3.69, -3.55, 10.82], [-4.89, -4.26, 14.3], [-4.89, -2.84, 14.29], [-4.88, -4.28, 17.61], [-3.65, -3.57, 17.64], [-6.16, -2.13, 7.32], [-6.16, -0.71, 7.32], [-6.15, -2.13, 10.82], [-4.92, -1.42, 10.82], [-6.11, -2.13, 14.28], [-6.12, -0.72, 14.29], [-6.1, -2.15, 17.56], [-4.87, -1.45, 17.57], [-0.02, -8.51, 7.32], [-0.02, -7.09, 7.32], [-0.01, -8.51, 10.82], [1.22, -7.8, 10.82], [0.03, -8.52, 14.31], [0.03, -7.1, 14.32], [0.04, -8.54, 17.74], [1.26, -7.82, 17.77], [-1.25, -6.39, 7.32], [-1.25, -4.97, 7.32], [-1.23, -6.38, 10.82], [-0.01, -5.67, 10.82], [-1.2, -6.39, 14.32], [-1.2, -4.97, 14.31], [-1.18, -6.4, 17.87], [0.04, -5.7, 17.75], [-2.48, -4.26, 7.32], [-2.48, -2.84, 7.32], [-2.46, -4.26, 10.82], [-1.23, -3.55, 10.82], [-2.43, -4.26, 14.3], [-2.43, -2.84, 14.29], [-2.42, -4.27, 17.78], [-1.19, -3.57, 17.64], [-3.7, -2.13, 7.32], [-3.7, -0.71, 7.32], [-3.69, -2.13, 10.82], [-2.46, -1.42, 10.82], [-3.66, -2.13, 14.29], [-3.66, -0.72, 14.29], [-3.65, -2.15, 17.57], [-2.42, -1.45, 17.56], [-4.93, -0.0, 7.32], [-1.25, -9.22, 7.32], [-4.92, -0.0, 10.82], [-0.01, -9.93, 10.82], [-4.89, -0.01, 14.29], [-1.2, -9.22, 14.31], [-4.87, -0.04, 17.64], [0.04, -9.95, 17.6], [2.44, -8.51, 7.32], [2.44, -7.09, 7.32], [2.45, -8.51, 10.82], [-3.69, -7.8, 10.82], [2.48, -8.52, 14.31], [-4.89, -7.1, 14.32], [2.49, -8.53, 17.74], [-3.65, -7.83, 17.87], [1.21, -6.39, 7.32], [1.21, -4.97, 7.32], [1.22, -6.38, 10.82], [-4.92, -5.67, 10.82], [1.25, -6.39, 14.32], [1.25, -4.97, 14.3], [1.27, -6.41, 17.77], [-4.87, -5.7, 17.75], [-0.02, -4.26, 7.32], [-0.02, -2.84, 7.32], [-0.01, -4.26, 10.82], [1.22, -3.55, 10.82], [0.02, -4.26, 14.3], [0.03, -2.84, 14.29], [0.04, -4.28, 17.61], [-6.1, -3.57, 17.6], [-1.25, -2.13, 7.32], [-1.25, -0.71, 7.32], [-1.23, -2.13, 10.82], [-0.01, -1.42, 10.82], [-1.2, -2.13, 14.29], [-1.2, -0.71, 14.29], [-1.19, -2.15, 17.56], [0.04, -1.45, 17.57], [-2.48, -0.0, 7.32], [1.21, -9.22, 7.32], [-2.46, -0.0, 10.82], [2.45, -9.93, 10.82], [-2.43, -0.01, 14.3], [1.25, -9.22, 14.31], [-2.42, -0.03, 17.58], [2.49, -9.95, 17.61], [-0.02, -0.0, 7.32], [-3.7, -9.22, 7.32], [-0.01, -0.0, 10.82], [-2.46, -9.93, 10.82], [-7.34, -0.01, 14.29], [-3.66, -9.22, 14.31], [-7.34, -0.03, 17.64], [-2.42, -9.96, 17.78], [-0.55, -4.46, 30.91], [-6.08, -1.8, 31.08], [-0.56, -1.79, 28.37], [1.29, -4.45, 28.27], [-0.55, -4.45, 25.61], [-6.08, -1.79, 25.61], [-0.55, -1.8, 22.94], [1.29, -4.45, 22.81], [-0.63, -4.5, 20.13], [-6.08, -1.84, 20.41], [3.13, -9.78, 30.91], [-2.4, -7.12, 31.08], [-4.24, -7.11, 28.37], [-2.39, -9.77, 28.27], [3.13, -9.77, 25.61], [-2.39, -7.11, 25.61], [-4.25, -7.11, 22.99], [-2.39, -9.76, 22.87], [3.19, -9.7, 20.12], [-2.39, -7.1, 20.52], [-4.24, -4.46, 30.91], [-2.4, -1.8, 31.08], [-4.24, -1.79, 28.37], [-2.39, -4.45, 28.27], [-4.24, -4.45, 25.61], [-2.39, -1.79, 25.61], [-4.24, -1.8, 22.94], [-2.39, -4.47, 22.87], [-4.17, -4.51, 20.13], [-2.4, -1.74, 20.41], [-0.55, -9.78, 30.91], [1.29, -7.12, 31.08], [-0.56, -7.11, 28.37], [1.29, -9.77, 28.27], [-0.55, -9.77, 25.61], [1.29, -7.11, 25.61], [-0.54, -7.12, 22.99], [1.29, -9.77, 22.81], [-0.63, -9.71, 20.13], [1.28, -7.1, 20.47]], "relaxed_positions_A": [[-2.48, -8.51, 7.32], [-2.48, -7.09, 7.32], [-2.46, -8.51, 10.82], [-1.23, -7.8, 10.82], [-2.44, -8.51, 14.2], [-2.44, -7.09, 14.22], [-2.42, -8.56, 17.74], [-1.18, -7.85, 17.7], [-3.7, -6.39, 7.32], [-3.7, -4.97, 7.32], [-3.69, -6.38, 10.82], [-2.46, -5.67, 10.82], [-3.67, -6.38, 14.21], [-3.66, -4.97, 14.19], [-3.65, -6.42, 17.7], [-2.41, -5.71, 17.74], [-4.93, -4.26, 7.32], [-4.93, -2.84, 7.32], [-4.92, -4.26, 10.82], [-3.69, -3.55, 10.82], [-4.89, -4.26, 14.18], [-4.89, -2.84, 14.16], [-4.87, -4.31, 17.41], [-3.65, -3.59, 17.43], [-6.16, -2.13, 7.32], [-6.16, -0.71, 7.32], [-6.15, -2.13, 10.82], [-4.92, -1.42, 10.82], [-6.12, -2.13, 14.15], [-6.12, -0.71, 14.16], [-6.1, -2.17, 17.39], [-4.87, -1.47, 17.38], [-0.02, -8.51, 7.32], [-0.02, -7.09, 7.32], [-0.01, -8.51, 10.82], [1.22, -7.8, 10.82], [0.02, -8.51, 14.2], [0.02, -7.09, 14.21], [0.03, -8.55, 17.55], [1.26, -7.85, 17.66], [-1.25, -6.39, 7.32], [-1.25, -4.97, 7.32], [-1.23, -6.38, 10.82], [-0.01, -5.67, 10.82], [-1.21, -6.39, 14.21], [-1.21, -4.97, 14.19], [-1.18, -6.43, 17.7], [0.04, -5.72, 17.55], [-2.48, -4.26, 7.32], [-2.48, -2.84, 7.32], [-2.46, -4.26, 10.82], [-1.23, -3.55, 10.82], [-2.43, -4.25, 14.18], [-2.44, -2.84, 14.16], [-2.42, -4.29, 17.57], [-1.18, -3.59, 17.43], [-3.7, -2.13, 7.32], [-3.7, -0.71, 7.32], [-3.69, -2.13, 10.82], [-2.46, -1.42, 10.82], [-3.67, -2.13, 14.15], [-3.66, -0.71, 14.16], [-3.65, -2.17, 17.38], [-2.42, -1.47, 17.4], [-4.93, -0.0, 7.32], [-1.25, -9.22, 7.32], [-4.92, -0.0, 10.82], [-0.01, -9.93, 10.82], [-4.89, -0.0, 14.16], [-1.21, -9.22, 14.19], [-4.87, -0.05, 17.43], [0.04, -9.97, 17.41], [2.44, -8.51, 7.32], [2.44, -7.09, 7.32], [2.45, -8.51, 10.82], [-3.69, -7.8, 10.82], [2.48, -8.51, 14.2], [-4.89, -7.09, 14.21], [2.5, -8.55, 17.55], [-3.66, -7.85, 17.7], [1.21, -6.39, 7.32], [1.21, -4.97, 7.32], [1.22, -6.38, 10.82], [-4.92, -5.67, 10.82], [1.25, -6.38, 14.21], [1.25, -4.96, 14.19], [1.27, -6.42, 17.66], [-4.87, -5.72, 17.55], [-0.02, -4.26, 7.32], [-0.02, -2.84, 7.32], [-0.01, -4.26, 10.82], [1.22, -3.55, 10.82], [0.02, -4.26, 14.18], [0.02, -2.84, 14.16], [0.04, -4.31, 17.41], [-6.1, -3.6, 17.45], [-1.25, -2.13, 7.32], [-1.25, -0.71, 7.32], [-1.23, -2.13, 10.82], [-0.01, -1.42, 10.82], [-1.21, -2.13, 14.15], [-1.21, -0.71, 14.16], [-1.19, -2.17, 17.39], [0.04, -1.47, 17.38], [-2.48, -0.0, 7.32], [1.21, -9.22, 7.32], [-2.46, -0.0, 10.82], [2.45, -9.93, 10.82], [-2.43, -0.0, 14.16], [1.25, -9.22, 14.18], [-2.42, -0.05, 17.46], [2.49, -9.97, 17.42], [-0.02, -0.0, 7.32], [-3.7, -9.22, 7.32], [-0.01, -0.0, 10.82], [-2.46, -9.93, 10.82], [-7.35, -0.0, 14.16], [-3.66, -9.22, 14.19], [-7.34, -0.05, 17.43], [-2.42, -9.99, 17.57], [-0.56, -4.48, 30.46], [-6.09, -1.82, 30.64], [-0.57, -1.82, 27.92], [1.28, -4.47, 27.82], [-0.56, -4.47, 25.16], [-6.09, -1.81, 25.16], [-0.56, -1.81, 22.49], [1.28, -4.48, 22.42], [-0.67, -4.63, 19.77], [-6.16, -1.87, 19.91], [3.12, -9.8, 30.46], [-2.41, -7.14, 30.64], [-4.25, -7.13, 27.92], [-2.41, -9.79, 27.82], [3.12, -9.79, 25.16], [-2.41, -7.13, 25.16], [-4.25, -7.13, 22.61], [-2.4, -9.78, 22.49], [3.23, -9.62, 19.76], [-2.4, -7.13, 20.16], [-4.25, -4.48, 30.46], [-2.41, -1.82, 30.64], [-4.25, -1.82, 27.92], [-2.41, -4.47, 27.82], [-4.25, -4.47, 25.16], [-2.41, -1.81, 25.16], [-4.25, -1.81, 22.48], [-2.41, -4.48, 22.48], [-4.15, -4.62, 19.76], [-2.34, -1.75, 19.91], [-0.56, -9.8, 30.46], [1.28, -7.14, 30.64], [-0.57, -7.13, 27.92], [1.28, -9.79, 27.82], [-0.56, -9.79, 25.16], [1.28, -7.13, 25.16], [-0.56, -7.13, 22.61], [1.27, -9.79, 22.42], [-0.67, -9.65, 19.76], [1.27, -7.13, 20.13]], "largest_force_eV_per_A": 0.162}, "notes_on_the_results": {"warnings": ["C has few states at its Fermi level, which its faces, strain or doping can therefore move, and it's calculated without spin–orbit coupling. On this k-mesh its slab shows a gap of 0.36 eV, within which that level is unsure, and the standard errors allow half of it."]}, "run_times": ["structure search with the learned potential PET-MAD and D3 (160 atoms): 1,157 s on 16 vCPUs (AMD EPYC).", "r²SCAN+rVV10 relaxation of a slab in our DFT code, 3 runs (40 to 160 atoms): 31 to 488 s each on 16 vCPUs (AMD EPYC).", "r²SCAN+rVV10 single point of a slab in our DFT code (160 atoms): 257 s on 60 vCPUs (Intel Xeon).", "r²SCAN+rVV10 single point of a slab in our DFT code, 2 runs (40 to 120 atoms): 117 to 190 s each on 16 vCPUs (AMD EPYC)."]}